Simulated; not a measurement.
{"formula": "C17H8Fe2O5", "space_group": "P-1", "property": "electric field gradients and quadrupole couplings", "method": {"name": "r²SCAN+rVV10", "program": "dft", "known_error": "In our tests on 74 crystals, 83 quadrupole couplings of various elements lay typically 10% from the measured ones, and within 25% four times in five, though small ones can be far off."}, "notes": ["The gradients are for atoms at rest. Vzz is the tensor's principal value of largest size. A coupling is the size of eQVzz/h, for the isotope's tabulated quadrupole moment Q (Stone, IAEA, INDC(NDS)-0833, 2021). A site's number counts its element's sites in the structure's order.", "Our tests had no ²H. Where water or a CH₃, NH₃ or NH₄ group turns, a measured coupling is an average, and can be far smaller.", "The remaining notes are on the crystal's structure and ground state.", "In a crystal of molecules, the gap in r²SCAN+rVV10 was typically 35 to 45% narrower than by G₀W₀ in our tests."], "structure": {"cell": {"a": 7.574, "b": 7.795, "c": 12.818, "alpha": 88.04, "beta": 79.06, "gamma": 69.14}, "sites": [["Fe", "2i", 0.1556, 0.1349, 0.2195], ["Fe", "2i", 0.1916, 0.6281, 0.6683], ["H", "2i", 0.0091, 0.8437, 0.252], ["H", "2i", 0.1533, 0.1724, -0.0047], ["H", "2i", 0.1428, 0.5141, 0.0413], ["H", "2i", 0.2036, 0.8686, 0.074], ["H", "2i", 0.3282, 0.909, 0.5816], ["H", "2i", 0.3696, 0.6907, 0.2158], ["H", "2i", 0.4103, 0.4241, 0.4036], ["H", "2i", 0.4555, 0.2847, 0.9632], ["C", "2i", 0.018, 0.0259, 0.7862], ["C", "2i", 0.0568, 0.1655, 0.0681], ["C", "2i", 0.0892, 0.9887, 0.1135], ["C", "2i", 0.0881, 0.3778, 0.2518], ["C", "2i", 0.1192, 0.6708, 0.5463], ["C", "2i", 0.1337, 0.6917, 0.9092], ["C", "2i", 0.1857, 0.8679, 0.7454], ["C", "2i", 0.2159, 0.5376, 0.964], ["C", "2i", 0.2463, 0.3924, 0.6524], ["C", "2i", 0.2452, 0.7125, 0.8117], ["C", "2i", 0.2381, 0.037, 0.3349], ["C", "2i", 0.327, 0.8232, 0.6492], ["C", "2i", 0.3879, 0.0942, 0.1542], ["C", "2i", 0.3968, 0.4044, 0.9177], ["C", "2i", 0.4194, 0.5781, 0.7614], ["C", "2i", 0.4648, 0.6443, 0.6564], ["C", "2i", 0.4969, 0.4169, 0.8181], ["O", "2i", 0.074, 0.6982, 0.4646], ["O", "2i", 0.133, 0.508, 0.245], ["O", "2i", 0.2854, 0.2368, 0.6413], ["O", "2i", 0.2965, 0.9746, 0.4096], ["O", "2i", 0.4562, 0.9339, 0.8905]], "relaxed_in": "r²SCAN+rVV10", "starting_structure": "a measured one from the Crystallography Open Database"}, "values": {"sites": {"Fe1": {"Vzz_1e21_V_per_m2": -7.94, "asymmetry": 0.43}, "Fe2": {"Vzz_1e21_V_per_m2": 7.71, "asymmetry": 0.15}, "H1": {"Vzz_1e21_V_per_m2": 2.82, "asymmetry": 0.07, "isotope": "2H", "quadrupole_coupling_size_MHz": 0.195, "highest_NQR_line_MHz": 0.15}, "H2": {"Vzz_1e21_V_per_m2": 2.86, "asymmetry": 0.07, "isotope": "2H", "quadrupole_coupling_size_MHz": 0.198, "highest_NQR_line_MHz": 0.152}, "H3": {"Vzz_1e21_V_per_m2": 2.87, "asymmetry": 0.07, "isotope": "2H", "quadrupole_coupling_size_MHz": 0.198, "highest_NQR_line_MHz": 0.152}, "H4": {"Vzz_1e21_V_per_m2": 2.86, "asymmetry": 0.05, "isotope": "2H", "quadrupole_coupling_size_MHz": 0.198, "highest_NQR_line_MHz": 0.151}, "H5": {"Vzz_1e21_V_per_m2": 2.91, "asymmetry": 0.05, "isotope": "2H", "quadrupole_coupling_size_MHz": 0.201, "highest_NQR_line_MHz": 0.153}, "H6": {"Vzz_1e21_V_per_m2": 2.93, "asymmetry": 0.08, "isotope": "2H", "quadrupole_coupling_size_MHz": 0.202, "highest_NQR_line_MHz": 0.156}, "H7": {"Vzz_1e21_V_per_m2": 2.98, "asymmetry": 0.05, "isotope": "2H", "quadrupole_coupling_size_MHz": 0.206, "highest_NQR_line_MHz": 0.157}, "H8": {"Vzz_1e21_V_per_m2": 2.87, "asymmetry": 0.07, "isotope": "2H", "quadrupole_coupling_size_MHz": 0.198, "highest_NQR_line_MHz": 0.152}, "C1": {"Vzz_1e21_V_per_m2": 2.14, "asymmetry": 0.58}, "C2": {"Vzz_1e21_V_per_m2": 1.67, "asymmetry": 0.44}, "C3": {"Vzz_1e21_V_per_m2": 2.99, "asymmetry": 0.14}, "C4": {"Vzz_1e21_V_per_m2": -5.21, "asymmetry": 0.55}, "C5": {"Vzz_1e21_V_per_m2": -6.35, "asymmetry": 0.13}, "C6": {"Vzz_1e21_V_per_m2": 2.95, "asymmetry": 0.3}, "C7": {"Vzz_1e21_V_per_m2": 2.55, "asymmetry": 0.03}, "C8": {"Vzz_1e21_V_per_m2": 2.25, "asymmetry": 0.14}, "C9": {"Vzz_1e21_V_per_m2": -6.52, "asymmetry": 0.14}, "C10": {"Vzz_1e21_V_per_m2": 2.73, "asymmetry": 0.33}, "C11": {"Vzz_1e21_V_per_m2": -6.54, "asymmetry": 0.1}, "C12": {"Vzz_1e21_V_per_m2": 2.65, "asymmetry": 0.51}, "C13": {"Vzz_1e21_V_per_m2": -6.17, "asymmetry": 0.19}, "C14": {"Vzz_1e21_V_per_m2": 3.17, "asymmetry": 0.17}, "C15": {"Vzz_1e21_V_per_m2": 3.27, "asymmetry": 0.22}, "C16": {"Vzz_1e21_V_per_m2": 2.22, "asymmetry": 0.45}, "C17": {"Vzz_1e21_V_per_m2": 2.06, "asymmetry": 0.59}, "O1": {"Vzz_1e21_V_per_m2": 0.91, "asymmetry": 0.23, "Vzz_axis": "at 87° to its shortest bond (to C)", "isotope": "17O", "quadrupole_coupling_size_MHz": 0.561, "highest_NQR_line_MHz": 0.166}, "O2": {"Vzz_1e21_V_per_m2": -6.7, "asymmetry": 0.41, "Vzz_axis": "at 86° to its shortest bond (to C)", "isotope": "17O", "quadrupole_coupling_size_MHz": 4.15, "highest_NQR_line_MHz": 1.21}, "O3": {"Vzz_1e21_V_per_m2": 1.43, "asymmetry": 0.38, "Vzz_axis": "at 87° to its shortest bond (to C)", "isotope": "17O", "quadrupole_coupling_size_MHz": 0.887, "highest_NQR_line_MHz": 0.259}, "O4": {"Vzz_1e21_V_per_m2": 0.96, "asymmetry": 0.46, "Vzz_axis": "at 89° to its shortest bond (to C)", "isotope": "17O", "quadrupole_coupling_size_MHz": 0.595, "highest_NQR_line_MHz": 0.172}, "O5": {"Vzz_1e21_V_per_m2": -1.33, "asymmetry": 0.5, "Vzz_axis": "at 89° to its shortest bond (to C)", "isotope": "17O", "quadrupole_coupling_size_MHz": 0.821, "highest_NQR_line_MHz": 0.236}}}, "ground_state": {"method": "r²SCAN+rVV10", "program": "dft", "energy_above_hull_meV_per_atom": 314, "magnetic_order": "none"}, "notes_on_the_results": {"notes": ["By Löwdin's projections, O2's p orbital along the axis of Vzz holds 1.62 electrons, and the two across it 1.51 each on average; O3's p orbital along the axis of Vzz holds 1.48 electrons, and the two across it 1.54 each on average; O5's p orbital along the axis of Vzz holds 1.54 electrons, and the two across it 1.53 each on average. These counts move charge from anions to cations, so they compare only between sites with like neighbours, and to about 0.03 electron. In our tests an imbalance of under 0.2 electron followed the gradient poorly.", "The remaining notes are on the crystal's structure and ground state.", "Its volume ends 5% smaller than in the measured structure from which it began. The calculation leaves out thermal and zero-point expansion."]}, "run_times": {"this_property": ["r²SCAN+rVV10 single point with electric field gradients (64 atoms, 75 k-points): 70 s on 16 vCPUs (Intel Xeon).", "r²SCAN+rVV10 single point (64 atoms, 75 k-points): 79 s on 16 vCPUs (Intel Xeon).", "Together these used 40 vCPU-minutes."]}}